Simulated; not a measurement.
{"formula": "MnCu2Zn", "space_group": "Fm-3m", "property": "optical response and colour of a metal", "method": {"name": "r²SCAN", "program": "dft", "known_error": "In our tests on 21 metals, its reflectance near 633 nm missed the measured one by 4 percentage points in the median, but by 19 to 28 in copper, TiN and AuAl₂, and in an earlier test by 38 in VN."}, "notes": ["The spectrum is that of independent particles, without local fields or spin–orbit coupling. The free electrons' damping isn't calculated, but taken as 0.1 eV. The transitions between bands are smeared by 0.1 eV, and their lifetimes, which would smooth peaks and dips, are left out.", "A reflectance is a flat surface's at normal incidence, and the colour is that of its mirror reflection in daylight. They and ε are means over polarisations. The film is free-standing and has that mean ε, and the sunlight is AM1.5G. The sphere is far smaller than the wavelength, and a value for a range is a mean over photon energy. The dip is the lowest clear local minimum from 390 to 750 nm, and its place is only rough.", "r²SCAN puts the filled d bands of Cu too high, so any transitions from them begin too low, in a true metal by some tenths of an eV. These are the figures of the magnetic order that is given, and can change much with that order. The plasma energy and colour can be far off if the moments are false.", "The lowest plasmon is taken as the first energy at which ε₁ rises through zero with an ε₂ under 2, or under 5 if that zero is sharp. The strongest peak of energy loss can lie far higher. Over 8 eV ε₁ often grazes zero, so the plasmon can be many eV wide, and another zero could have counted. Its energy hasn't been tested against measurement.", "The remaining notes are on the crystal's structure and ground state.", "r²SCAN can give a metal moments that are too large, or that the real one lacks, and can choose the wrong order."], "values": {"unscreened_plasma_energy_of_free_electrons_eV": 7.8, "lowest_plasmon_eV": 13.73, "interband_onset_eV": null, "reflectance_percent": {"450 nm": 33, "550 nm": 62, "633 nm": 80, "650 nm": 82}, "permittivity_at_633_nm": {"ε1": -11, "ε2": 5.1}, "dip_in_reflectance": {"wavelength_nm": 440, "reflectance_percent": 31}, "interband_ε2": {"0.5 eV": 32, "0.75 eV": 12, "1 eV": 7.1, "1.25 eV": 22, "1.5 eV": 10, "2 eV": 4.2, "3 eV": 8.0, "5 eV": 7.3}, "plasmonic_quality_−ε1/ε2_at_633_nm": 2.2, "colour_CIELAB": {"L*": 83, "a*": 6, "b*": 30, "C*": 30}, "sunlight_absorbed_by_an_opaque_piece_percent": 27, "daylight_through_a_10_nm_film_percent": 54, "absorption_of_a_small_sphere_in_water_um2_per_um3": {"400 to 700 nm": 31, "700 to 1350 nm": 2.4}, "mean_interband_ε2_from_800_to_2500_nm": 15}, "structure": {"cell": {"a": 5.889}, "sites": [["Mn", "4a", 0, 0, 0], ["Cu", "8c", 0.25, 0.25, 0.25], ["Zn", "4b", 0.5, 0.5, 0.5]], "relaxed_in": "r²SCAN", "starting_structure": "a calculated one from the Alexandria database"}, "ground_state": {"method": "r²SCAN", "program": "dft", "energy_above_hull_meV_per_atom": 27, "magnetic_order": "ferromagnetic"}, "notes_on_the_results": {"notes": ["The mean ε₁ first rises through zero at 2.73 eV, but with an ε₂ of 5.9 that is too damped to count as a plasmon. The lowest zero that is sharp, or has little loss, is the plasmon at 13.73 eV.", "Up to 8 eV, the mean ε₂ of the transitions between bands has local peaks of 23 at 1.2 eV and 11 at 3.8 eV. It is already over 1 at 0.3 eV, the lowest energy that is looked at, so no onset is given. A clear window, in which it stays under 1 just above the plasmon, is looked for only where the plasmon lies under 5 eV.", "Between 0.5 and 5 eV, a small sphere of it in water absorbs with its most prominent peak at 2.37 eV, where its cross-section for each volume is 50 μm² per μm³ and ε is −3.6 + 5.1i. By 5 eV that cross-section has risen further, to 71. The sphere's plasmon needs ε₁ near −3.5 and a small ε₂."]}, "run_times": {"this_property": ["r²SCAN single point with independent-particle optics (4 atoms, 16×16×16 k-mesh, 58 bands, k·p interpolation between the k-points, spin-polarised): 61 s on 4 vCPUs (AMD EPYC)."]}}